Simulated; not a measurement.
{"formula": "Cs2SnBr6", "space_group": "Fm-3m", "property": "relaxed structure and formation energy", "method": {"name": "r²SCAN+rVV10", "program": "dft", "known_error": "On compounds with a large volume per atom in our tests, it missed measured formation enthalpies by 0.06 eV per atom and volumes by 1.7% on average. Its competing phases and elements may have used one too. Put on one zero, their energies agreed within 0.13 meV per atom in nine of ten, but about one magnetic run in fifty ended in another state."}, "notes": ["A learned potential took the relaxation's first steps, and DFT finished it. No distortion of lower symmetry was looked for, except any that an order of spins or orbitals brings, so the crystal may be unstable against one.", "The values with spin–orbit coupling rest on a further run, with no atom moved. All the others leave it out.", "The hull is built from a list of measured and predicted phases of these elements, in the same method. Most of those were relaxed by a learned potential and then loosely by DFT, which in a few left the potential's cell as it was.", "The formation energy is relative to bcc Cs, grey Sn and solid Br₂.", "The gap of a halide in r²SCAN+rVV10 is typically 25 to 35% too narrow, by our tests."], "structure": {"cell": {"a": 10.778}, "sites": [["Cs", "8c", 0.25, 0.25, 0.25], ["Sn", "4a", 0, 0, 0], ["Br", "24e", 0.2434, 0, 0]], "relaxed_in": "r²SCAN+rVV10", "before_relaxation": {"source": "a calculated one from the Materials Project", "space_group": "Fm-3m", "cell": {"a": 10.986}, "sites": [["Cs", "8c", 0.25, 0.25, 0.25], ["Sn", "4a", 0, 0, 0], ["Br", "24e", 0.2394, 0, 0]]}}, "values": {"formation_energy_eV_per_atom": -1.46, "energy_above_hull_meV_per_atom": 0, "cohesive_energy_eV_per_atom": 3.01, "band_gap_eV": 1.66, "gap_is_direct": true, "least_direct_gap_eV": 1.66, "density_g_per_cm3": 4.58, "volume_Å3_per_atom": 34.77, "magnetic_order": "none", "formation_energy_with_spin_orbit_eV_per_atom": -1.456, "band_gap_with_spin_orbit_eV": 1.57, "least_direct_gap_with_spin_orbit_eV": 1.57, "dimensions_of_bonding": 3, "is_polar": false, "nearest_neighbours_Å": {"Sn–Br": 2.62, "Cs–Br": 3.81}, "neighbours": {"Cs": "12 Br at 3.81 Å [CsBr₁₂ cuboctahedron]", "Sn": "6 Br at 2.62 Å [SnBr₆ octahedron]", "Br": "1 Sn at 2.62 Å and 4 Cs at 3.81 Å"}, "lowest_mixture_of_other_formulas": [{"formula": "Cs3SnBr7", "space_group": "P4/mbm", "share_of_atoms": 0.815, "formation_energy_eV_per_atom": -1.514, "structure_is_from": "Alexandria"}, {"formula": "SnBr4", "space_group": "P2_1/c", "share_of_atoms": 0.185, "formation_energy_eV_per_atom": -0.744, "structure_is_from": "the Materials Project"}], "energy_above_that_mixture_meV_per_atom": -88}, "measured": ["The measured bulk modulus is 11 ± 1 GPa, by x-ray diffraction under pressure (Yuan et al., Solid State Communications, 2018).", "The measured isomer shift of its Sn atoms is 0.83 mm/s, against SnO₂, at room temperature, by Mössbauer spectroscopy, on a powder (Dalpian et al., arXiv:1705.01565, 2017)."], "notes_on_the_results": {"notes": ["No other structure of this formula was found to lie lower.", "The relaxed crystal is itself among the listed phases, one from the Materials Project, and the Materials Project or the COD lists a sample in its space group.", "No moments survive from a start with parallel spins.", "The band gap is direct, at Γ."]}, "run_times": {"relaxation_and_ground_state": ["r²SCAN+rVV10 single point, 3 runs (9 atoms): from 6 s (3×3×3 k-mesh) to 9 s (3×3×3 k-mesh, spin-polarised) on 4 vCPUs (AMD EPYC), summing to 22 s.", "r²SCAN+rVV10 relaxation (9 atoms, 3×3×3 k-mesh, 7 steps): 10 s on 4 vCPUs (AMD EPYC).", "r²SCAN+rVV10 single point with band energies, 2 runs (9 atoms, 3×3×3 k-mesh): 5 s (bands at 2 k-points) and 8 s (bands at 20 k-points) on 4 vCPUs (AMD EPYC).", "r²SCAN+rVV10+SOC single point with band energies (9 atoms, 3×3×3 k-mesh, bands at 6 k-points): 6 s on 16 vCPUs (AMD EPYC).", "Together these used 4.6 vCPU-minutes."]}}